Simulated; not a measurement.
{"formula": "Ca2TiO4", "space_group": "Pnma", "property": "point defect", "of": {"defect": "interstitial Ti"}, "method": {"name": "DD-RSH-CAM supercell at one k-point, with the atoms held where r²SCAN left them after a search in PBEsol, and corrected for its size", "program": "Our DFT code for the hybrid's energies, with VASP 6.6.1 for the search and the defect's orbitals, our DFT code for the band gap and the permittivities, and pydefect 0.10.1 for the correction", "known_error": "This sort of defect wasn't checked systematically, but donors' levels deeper than 0.1 eV were 0.4 eV from measured ones on average, and anion vacancies' 0.2 eV. Those checks against measurement, and any on this hybrid's levels in the notes, took its energies from VASP, and weren't repeated with our DFT code's, which are used here."}, "notes": ["Charges from +4 to 0 were calculated, in a supercell of 112 atoms whose images lie 12.7 Å apart. There, at one mean-value k-point, away from Γ, VASP relaxed 17 defect structures with PBEsol, and then, with r²SCAN, the best at each charge that the defect held. A relaxation stops, often at its first step in the second functional, once it is predicted to gain under 4 meV more in the first or 8 meV in the second, and that gain is counted. One that runs out of steps may have up to 50 meV left. The size correction (after Kumagai and Oba) uses a static permittivity of 8.2 to 8.6 by axis.", "Each charge's spin was chosen at a k-point that splits degenerate levels, and in PBEsol unless another came close there, so a higher one may be the true one. Only its likeliest places were calculated, so a lower one may have been missed. Only the nearest neighbours are listed, so longer bonds may be left out.", "The remaining notes are on the crystal's structure and ground state.", "In a wide-gap oxide of Ti, V, Nb, Ta, Mo or W, the gap in r²SCAN is typically 0 to 15% below the measured edge of absorption, by our tests."], "caution": "Some of these results are doubtful; see the notes after them.", "structure": {"cell": {"a": 11.356, "b": 6.754, "c": 5.39}, "sites": [["Ca", "4a", 0, 0, 0], ["Ca", "4c", 0.2223, 0.25, 0.4929], ["Ti", "4c", 0.4038, 0.25, 0.9351], ["O", "4c", 0.0479, 0.25, 0.7152], ["O", "4c", 0.4071, 0.25, 0.2755], ["O", "8d", 0.1633, 0.5397, 0.2802]], "relaxed_in": "r²SCAN", "starting_structure": "a guess, made by putting other elements into another crystal's structure, and relaxing or resizing it with learned potentials"}, "values": {"host_band_gap_eV": 7.65, "stable_charges": [4, 3, 2, 1, 0], "further_charges_may_be_stable": true, "transition_levels": [{"charges": "+4/+3", "above_valence_band_eV": 3.02, "below_conduction_band_eV": 4.63}, {"charges": "+3/+2", "above_valence_band_eV": 4.91, "below_conduction_band_eV": 2.74}, {"charges": "+2/+1", "above_valence_band_eV": 5.92, "below_conduction_band_eV": 1.73}, {"charges": "+1/0", "above_valence_band_eV": 6.52, "below_conduction_band_eV": 1.14}]}, "ground_state": {"method": "r²SCAN", "program": "our DFT code", "energy_above_hull_meV_per_atom": 0, "magnetic_order": "none"}, "notes_on_the_results": {"notes": ["VASP then ran DD-RSH-CAM on five of the defect's structures and on the perfect cell, with the atoms held. Those are the states that were stable in r²SCAN or might become so, with any other spin that lay lowest in PBEsol but that neither of the two could hold, and the hybrid hasn't tested any other charge. The valence-band top is the perfect cell's highest level, moved by r²SCAN's step from its k-point to the true top, and the gap of 7.7 eV is DD-RSH-CAM's by our DFT code. DD-RSH-CAM's share of exact exchange falls from 100% at short range to 31% at long range, which is the inverse of the crystal's electronic permittivity, and is half way between at 0.3 Å. Where a band edge is made of d levels whose shell isn't full, DD-RSH-CAM's gap can be far too wide: by 1 to 3 eV in the monoxides from MnO to NiO (Liu et al., 2020, J. Phys.: Condens. Matter 32, 015502). In our tests it is 0.7 eV too wide in TiO₂, whose shell is empty, and in LiCoO₂, whose cobalt has no moment, it is 6.5 eV where HSE06 gives 4.2. Our DFT code then ran each of VASP's DD-RSH-CAM supercells again, with its own PAW files, starting from VASP's spins, and sought no other spin. The hybrid's energies and forces, the potentials for its size corrections and the perfect cell's levels are all our DFT code's. VASP's runs give only the shapes and heights of the defect's orbitals, which decide whether a state counts, and the atoms' shares of the spin.", "As the Fermi level rises through the gap, the defect's charge goes from +4 to +3, then +2, then +1, then 0. (+4/+3) lies 3.02 eV above the valence-band top and 4.63 eV below the conduction-band bottom. (+3/+2) lies 4.91 eV above the valence-band top and 2.74 eV below the conduction-band bottom. (+2/+1) lies 5.92 eV above the valence-band top and 1.73 eV below the conduction-band bottom. (+1/0) lies 6.52 eV above the valence-band top and 1.14 eV below the conduction-band bottom. No negative state was found to be stable in the gap.", "Counting from the valence-band top, the study from r²SCAN's energies, in HSE06's gap of 5.8 eV, has (+4/+3) at 2.35 eV; (+3/+2) at 3.30 eV; (+2/+1) at 3.97 eV; (+1/0) at 5.04 eV. That puts (+4/+3) 3.49 eV, (+3/+2) 2.53 eV, (+2/+1) 1.86 eV and (+1/0) 0.79 eV below HSE06's conduction-band bottom. That study's figures are by VASP.", "At a charge of +4, it has 4 O at 1.83 Å, and one Ca atom has moved 1.6 Å away from it. At a charge of +3, with one unpaired electron and 94% of the atoms' spin on one Ti, it has 4 O at 1.90 to 1.95 Å, and one Ca atom has moved 1.5 Å away from it. At a charge of +2, with two unpaired electrons and 92% of the atoms' spin on one Ti, it has 6 O at 2.12 to 2.51 Å and 1 Ti at 2.52 Å. At a charge of +1, with three unpaired electrons and 74% of the atoms' spin on one Ti, it has 6 O at 2.23 to 2.51 Å and 1 Ti at 2.46 Å. At a charge of 0, with two unpaired electrons and 61% of the atoms' spin on one Ti, it has 6 O at 2.25 to 2.51 Å and 1 Ti at 2.44 Å.", "At a charge of 0, DD-RSH-CAM leaves a force of 1.6 eV/Å, net of any in the perfect cell, on an atom, so that state might gain up to some tenths of an eV by relaxing.", "Where Ti has a partly filled d or f shell, its levels are less sure, since its structures and spins come from semilocal functionals, and a hybrid too can misplace such a shell. No run was made at a negative charge, since the search stops where PBEsol shows no level of the defect's own for more electrons, so such a state isn't ruled out.", "In r²SCAN another spin lay about as low at a charge of +2. The hybrid may not have been run with that spin, so such a charge may be more stable than it seems here."]}, "run_times": {"this_property": ["Our DFT code, r²SCAN DFPT permittivity and Born charges with their ground state (28 atoms, 24 k-points, further k-points of its own for the field's response): 18 s on 16 vCPUs (AMD EPYC).", "Our DFT code, RPA@r²SCAN dielectric matrix at one q-point with its ground state (28 atoms, 2 k-points, 1,725 empty bands, 150 eV screening cutoff): 77 s on 16 vCPUs (AMD EPYC).", "Our DFT code, DD-RSH-CAM single point (28 atoms, 18 k-points): 93 s on 16 vCPUs (AMD EPYC).", "Our DFT code, r²SCAN single point (28 atoms, 24 k-points): 15 s on 4 vCPUs (AMD EPYC).", "Our DFT code, HSE06 single point (28 atoms, 18 k-points): 84 s on 16 vCPUs (AMD EPYC).", "Our DFT code, r²SCAN single point with band energies (28 atoms, 64 k-points, bands at 4 k-points): 12 s on 16 vCPUs (AMD EPYC).", "Our DFT code, r²SCAN DFPT Γ-point phonons, permittivity and Born charges with their ground state (28 atoms, 24 k-points, further k-points of its own for the field's response): 58 s on 16 vCPUs (AMD EPYC).", "pydefect, finite-size charge corrections, 23 runs: 2 to 3 s each on 4 vCPUs, summing to 59 s.", "pydefect, finite-size charge corrections, 4 runs: 2 to 4 s each on 16 vCPUs (AMD EPYC), summing to 12 s.", "Our DFT code, DD-RSH-CAM single point of a supercell, 3 runs (1 k-point): from 7.3 min (112 atoms) to 76 min (113 atoms, spin-polarised) on 4 vCPUs (Intel Xeon), summing to 1.8 h.", "Our DFT code, DD-RSH-CAM single point of a supercell, 3 runs (113 atoms, 1 k-point, spin-polarised): 8.9 to 11 min each on 16 vCPUs (Intel Xeon), summing to 31 min.", "Its runs, timed or not, include those on the perfect crystal, and the semilocal search for the defect's structures."]}}